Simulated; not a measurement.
{"formula": "InB3O6", "space_group": "C2", "property": "dielectric response", "method": {"name": "r²SCAN perturbation theory, at 0 K", "program": "dft", "known_error": "In our tests against measurements, in r²SCAN, electronic permittivities of main-group and closed-shell compounds were typically 4% too high (65 crystals), and static ones under 20 were 4% off (85, mostly measured at room temperature)."}, "notes": ["The indices and the reflectance, at normal incidence, hold well below the gap and above the vibrations, and the polarisability is by Clausius and Mossotti's relation. A single permittivity is a mean over directions, and the single index and the reflectance follow from the mean electronic permittivity. The principal indices are listed lowest first, and the birefringence is their spread.", "Tensors have x along a and y in the plane of a and b, and a Born tensor is that of the atom at its site's listed position, with a row for each direction of the field. An element's sites are numbered in the structure's order.", "The listed frequencies are harmonic, at Γ and transverse, with each degenerate set given once. Stability away from Γ wasn't calculated.", "The static permittivity is for a cell that keeps its shape, so it leaves out any part from a piezoelectric strain.", "The remaining notes are on the crystal's structure and ground state.", "The gap in r²SCAN is typically 20 to 30% too narrow, by our tests."], "structure": {"cell": {"a": 6.169, "b": 5.973, "c": 6.522, "beta": 93.1}, "sites": [["In", "2a", 0, 0, 0], ["B", "2b", 0, 0.9042, 0.5], ["B", "4c", 0.2184, 0.2054, 0.7054], ["O", "4c", 0.0514, 0.0472, 0.6829], ["O", "4c", 0.1851, 0.7701, 0.4622], ["O", "4c", 0.2475, 0.7648, 0.0918]], "relaxed_in": "r²SCAN", "starting_structure": "a calculated one, made by putting other elements into a structure from the Materials Project or the Crystallography Open Database and relaxing it with the learned potential PET-OMat"}, "values": {"static_permittivity": 5.44, "electronic_permittivity": 2.66, "ionic_permittivity": 2.79, "refractive_index": 1.63, "principal_refractive_indices": [1.591, 1.595, 1.7], "birefringence": 0.109, "reflectance_below_the_gap": 0.057, "electronic_polarisability_Å3_per_formula_unit": 10.2, "static_permittivity_tensor": [[5.56, 0, -0.12], [0, 5.59, 0], [-0.12, 0, 5.19]], "electronic_permittivity_tensor": [[2.62, 0, -0.14], [0, 2.53, 0], [-0.14, 0, 2.82]], "born_charges_e": [{"site": "In", "mean": 3.3, "tensor": [[3.34, 0, -0.24], [0, 3.22, 0], [-0.12, 0, 3.34]]}, {"site": "B1", "mean": 2.73, "tensor": [[2.71, 0, 0.13], [0, 2.58, 0], [-0.47, 0, 2.92]]}, {"site": "B2", "mean": 2.03, "tensor": [[1.75, 0.95, -0.29], [1.01, 1.57, 0.09], [-0.26, 0.13, 2.79]]}, {"site": "O1", "mean": -1.76, "tensor": [[-1.53, -0.82, -0.22], [-0.84, -1.68, -0.47], [-0.11, -0.48, -2.07]]}, {"site": "O2", "mean": -1.6, "tensor": [[-1.74, 0.73, 0.64], [0.73, -1.29, -0.43], [0.75, -0.43, -1.77]]}, {"site": "O3", "mean": -1.69, "tensor": [[-1.5, 0.65, -0.07], [0.67, -1.51, 0.28], [-0.08, 0.29, -2.07]]}], "infrared_active_frequencies_cm-1": [138, 148, 181, 181, 191, 252, 262, 358, 370, 398, 461, 579, 652, 661, 663, 667, 734, 768, 877, 979, 984, 1087, 1151, 1204, 1219, 1440, 1527], "permittivity_that_each_adds": [0.27, 0.44, 0.06, 0.13, 0.24, 0.01, 0.28, 0.04, 0.12, 0.04, 0.09, 0.05, 0.0, 0.02, 0.06, 0.0, 0.1, 0.06, 0.16, 0.1, 0.08, 0.02, 0.04, 0.11, 0.09, 0.16, 0.0], "other_optical_frequencies_cm-1": [], "highest_polar_longitudinal_frequency_cm-1": 1576}, "ground_state": {"method": "r²SCAN", "program": "dft", "energy_above_hull_meV_per_atom": 43, "magnetic_order": "none"}, "notes_on_the_results": {"notes": ["Of the 2.79 that the ions add to the mean permittivity, 0.44 comes from the vibration at 148 cm⁻¹ (kinetic energy 44% In, 43% O and 13% B), 0.28 from that at 262 cm⁻¹ (59% O and 32% In) and 0.27 from that at 138 cm⁻¹ (60% O and 30% In). The polar vibrations' mean frequency, weighted by what each adds and taken over inverse squares, is 227 cm⁻¹.", "The lowest optical vibration's kinetic energy is 60% O and 30% In, and the highest one's 69% B and 31% O."]}, "run_times": {"this_property": ["r²SCAN DFPT Γ-point phonons, permittivity and Born charges with their ground state (10 atoms, 72 k-points, further k-points of its own for the field's response): 30 s on 4 vCPUs (Intel Xeon 6975P-C)."]}}